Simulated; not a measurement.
{"formula": "TlInSe2", "space_group": "I4/mcm", "property": "band gap under pressure", "method": {"name": "r²SCAN+rVV10, from cells of slightly less and more volume with the shape and atoms relaxed, at 0 K", "program": "dft", "known_error": "In our tests of r²SCAN on nine mostly stiff crystals without moments, the gap's dE/d ln V was on average 1.0 eV from the measured one and its dE/dP 7 meV per GPa, though a soft crystal's error per GPa can be many times that."}, "notes": ["The slopes leave out spin–orbit coupling, which can change them.", "The remaining notes are on the crystal's structure and ground state.", "Without spin–orbit coupling, a narrow gap in r²SCAN+rVV10 of a compound of Sb, Te, Hg or Tl can be too wide as well as too narrow.", "With spin–orbit coupling a gap in r²SCAN+rVV10 is usually too narrow, so it needn't be nearer the real one than the gap without."], "values": {"gap_slope_with_pressure_meV_per_GPa": -84.6, "gap_slope_with_log_volume_eV": 2.64, "least_direct_gap_slope_with_log_volume_eV": 2.64, "hydrostatic_bulk_modulus_GPa": 31.2}, "measured": ["Measured: pressure slope of the gap -148 meV/GPa (TlSe type, single crystal, indirect gap, optical absorption)."], "structure": {"cell": {"a": 8.06, "c": 6.858}, "sites": [["Tl", "4a", 0, 0, 0.25], ["In", "4b", 0, 0.5, 0.25], ["Se", "8h", 0.1736, 0.6736, 0]], "relaxed_in": "r²SCAN+rVV10", "starting_structure": "a measured one from the Crystallography Open Database"}, "ground_state": {"method": "r²SCAN+rVV10", "program": "dft", "energy_above_hull_meV_per_atom": 0, "band_gap_eV": 0.92, "band_gap_with_spin_orbit_eV": 0.7, "magnetic_order": "none"}, "notes_on_the_results": {"notes": ["With 2% less and more volume (steps of 0.02 in ln V), and the shape and atoms relaxed, the pressure changes by +0.66 and −0.59 GPa, which is a bulk modulus of 31.2 GPa. Each 1% of volume changes a by 0.41% and c by 0.19%.", "The r²SCAN+rVV10 gap changes by −55 meV when squeezed and by +51 meV when stretched, so dE/d ln V is 2.64 eV and dE/dP is −84.6 meV per GPa.", "The gap stays direct, so the least direct gap has nearly the same slope."]}, "run_times": {"this_property": ["r²SCAN+rVV10 relaxation in a fixed cell, 5 runs (8 atoms, 192 k-points): from 7 s (1 step) to 14 s (3 steps) on 16 vCPUs (AMD EPYC), summing to 47 s.", "r²SCAN+rVV10 single point with band energies, 3 runs (8 atoms, 5×5×5 k-mesh, bands at 38 k-points): 12 to 14 s each on 4 vCPUs (AMD EPYC), summing to 40 s.", "Together these used 15 vCPU-minutes."]}}